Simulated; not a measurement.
{"formula": "CaPd4SnP2", "space_group": "P4/mmm", "property": "optical response and colour of a metal", "method": {"name": "r²SCAN", "program": "dft", "known_error": "In our tests on 21 metals, its reflectance near 633 nm missed the measured one by 4 percentage points in the median, but by 19 to 28 in copper, TiN and AuAl₂, and in an earlier test by 38 in VN."}, "notes": ["The spectrum is that of independent particles, without local fields or spin–orbit coupling. The free electrons' damping isn't calculated, but taken as 0.1 eV. The transitions between bands are smeared by 0.1 eV, and their lifetimes, which would smooth peaks and dips, are left out.", "A reflectance is a flat surface's at normal incidence, and the colour is that of its mirror reflection in daylight. They and ε are means over polarisations. The film is free-standing and has that mean ε, and the sunlight is AM1.5G. The sphere is far smaller than the wavelength, and a value for a range is a mean over photon energy. The dip is the lowest clear local minimum from 390 to 750 nm, and its place is only rough.", "The lowest plasmon is taken as the first energy at which ε₁ rises through zero with an ε₂ under 2, or under 5 if that zero is sharp. The strongest peak of energy loss can lie far higher. Over 8 eV ε₁ often grazes zero, so the plasmon can be many eV wide, and another zero could have counted. Its energy hasn't been tested against measurement."], "structure": {"cell": {"a": 4.246, "c": 7.847}, "sites": [["Ca", "1a", 0, 0, 0], ["Pd", "4i", 0, 0.5, 0.2889], ["Sn", "1b", 0, 0, 0.5], ["P", "2h", 0.5, 0.5, 0.1408]], "relaxed_in": "r²SCAN", "starting_structure": "a calculated one from the Alexandria database"}, "values": {"unscreened_plasma_energy_of_free_electrons_eV": 4.78, "least_unscreened_plasma_energy_over_polarisations_eV": 3.96, "polarisation_of_plasmon_and_onset": "across c", "lowest_plasmon_eV": 13.26, "interband_onset_eV": null, "reflectance_percent": {"450 nm": 32, "550 nm": 48, "633 nm": 56, "650 nm": 57}, "permittivity_at_633_nm": {"ε1": -6.4, "ε2": 12}, "dip_in_reflectance": {"wavelength_nm": 450, "reflectance_percent": 32}, "interband_ε2": {"0.5 eV": 29, "0.75 eV": 25, "1 eV": 19, "1.25 eV": 26, "1.5 eV": 23, "2 eV": 11, "3 eV": 9.4, "5 eV": 5.6}, "plasmonic_quality_−ε1/ε2_at_633_nm": 0.55, "colour_CIELAB": {"L*": 75, "a*": 3, "b*": 16, "C*": 17}, "sunlight_absorbed_by_an_opaque_piece_percent": 43, "daylight_through_a_10_nm_film_percent": 44, "width_of_hyperbolic_range_eV": 0.0, "absorption_of_a_small_sphere_in_water_um2_per_um3": {"400 to 700 nm": 23, "700 to 1350 nm": 7.2}, "mean_interband_ε2_from_800_to_2500_nm": 24}, "ground_state": {"method": "r²SCAN", "program": "dft", "energy_above_hull_meV_per_atom": 36, "magnetic_order": "none"}, "notes_on_the_results": {"notes": ["The free electrons' plasma energy is 4.78 eV (5.1 across c and 4.0 along c). The plasmon is given for light polarised across c, where the crystal conducts best. That polarisation's ε₁ first rises through zero at 2.32 eV, but with an ε₂ of 7.0 that is too damped to count as a plasmon. The lowest zero that is sharp, or has little loss, is the plasmon at 13.26 eV.", "Up to 8 eV, the mean ε₂ of the transitions between bands has local peaks of 30 at 1.4 eV and 9.9 at 3.2 eV. For light polarised across c, the ε₂ of the transitions between bands is already over 1 at 0.3 eV, the lowest energy that is looked at, so no onset is given. A clear window, in which it stays under 1 just above the plasmon, is looked for only where the plasmon lies under 5 eV.", "At 633 nm, by axis, ε is −2.6 + 10i across c and −14 + 15i along c. Depending on the polarisation, it reflects 49% across c and 71% along c, a contrast of 23 points by the unrounded values.", "Between 0.5 and 5 eV, a small sphere of it in water absorbs with its most prominent peak at 2.57 eV, where its cross-section for each volume is 30 μm² per μm³ and ε is −2.6 + 6.4i for the polarisation that absorbs most. By 5 eV that cross-section has risen further, to 60. The sphere's plasmon needs ε₁ near −3.5 and a small ε₂.", "From 2.32 eV to 3.81 eV, ε₁ is negative for one polarisation and positive for another, and that is the widest of several such stretches. But to count as hyperbolic it has to be larger in size than ε₂ in both, and no such range is 0.05 eV wide. Within that stretch it comes nearest at 3.12 eV, where ε is 4.5 + 11i across c and −3.6 + 8.7i along c."]}, "run_times": {"this_property": ["r²SCAN single point with independent-particle optics (8 atoms, 392 k-points, 196-point k-mesh for the optics, 123 bands, k·p interpolation between the k-points): 67 s on 4 vCPUs (AMD EPYC)."]}}